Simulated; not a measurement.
{"formula": "Mn2Pt5Sn", "space_group": "Pbam", "property": "Bader charges", "method": {"name": "r²SCAN, with Bader's analysis of the density", "program": "our DFT code", "known_error": "In our tests on over 100 crystals, our DFT code's and VASP's mean charges of an element differed by 0.01 e in the median, and by about 0.3 e at most, in perchlorates, where our DFT code's match a calculation with all the electrons."}, "notes": ["Sites are numbered by element in the order of the structure's list, and are given only where an element's atoms differ by 0.05 e or more.", "A Bader charge is not an oxidation state: in a salt it's usually smaller, and in an alloy it also counts how the atoms share the space.", "Our own script averages the atoms' charges, and gives any maximum of the density on a bond between two like atoms of a non-metal or metalloid to those atoms.", "Electrons between the atoms, as in an electride, count as an atom's unless the density has a maximum there.", "The values leave out spin–orbit coupling.", "The remaining notes are on the crystal's structure and ground state.", "A non-collinear magnetic order, of which none was calculated, may be lower.", "r²SCAN can give a metal moments that are too large, or that the real one lacks, and can choose the wrong order."], "values": {"mean_charges_e": {"Mn": 1.07, "Pt": -0.62, "Sn": 0.95}, "charges_of_unlike_sites_e": {"Pt1": -0.65, "Pt2": -0.66, "Pt3": -0.56}, "mean_basin_volumes_Å3": {"Mn": 10.1, "Pt": 18.2, "Sn": 14.4}}, "structure": {"cell": {"a": 5.59, "b": 11.059, "c": 4.056}, "sites": [["Mn", "4g", 0.2041, 0.1375, 0], ["Pt", "2b", 0, 0, 0.5], ["Pt", "4g", 0.2231, 0.3821, 0], ["Pt", "4h", 0.0381, 0.7467, 0.5], ["Sn", "2d", 0, 0.5, 0.5]], "relaxed_in": "r²SCAN", "starting_structure": "a calculated one from the Alexandria database"}, "ground_state": {"method": "r²SCAN", "program": "our DFT code", "energy_above_hull_meV_per_atom": 9, "magnetic_order": "antiferromagnetic"}, "run_times": {"this_property": ["Our DFT code, r²SCAN single point with Bader charges (32 atoms, 192 k-points, spin-polarised): 6.5 min on 16 vCPUs (Intel Xeon)."]}}